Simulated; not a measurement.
{"property": "core-level binding energies and their shifts (XPS)", "surface": "bare Pt(111)", "species": "What this step leaves on the surface.", "step": "Dissociative adsorption, on bare Pt(111): HfCl₄ dissociates at its bond to Cl", "equation": "HfCl₄ → HfCl₃* + Cl*", "notation": "A star marks what is bound to the surface.", "molecules": ["HfCl₄, hafnium tetrachloride"], "structure_from": "r²SCAN+rVV10 in our DFT code relaxed it, after a search with a learned potential. In that functional the step's energy is -1.99 eV, where a negative one is downhill. That doesn't show that the step occurs, and the product may have lower forms.", "series": ["Core levels after a step on several surfaces: HfCl₄ dissociates at its bond to Cl, changing the surface", "Core levels after a step on bare Pt(111): MCl₄ dissociates at its bond to Cl, changing the central atom M", "Core levels after a step on bare Pt(111): HfL₄ dissociates at its bond to L, changing the ligand L"], "slab": "The slab was cut from the bulk crystal, with 4 atomic layers. The lowest 2 are held at the bulk's places. Here its cell has 64 Pt, Hf and 4 Cl in all, on 1.07 nm², which makes 0.94 of the added species per nm².", "definition": "A binding energy is the energy that takes one electron out of that atom's core shell, with the other electrons relaxed and the nuclei held, as in the main line of an X-ray photoelectron spectrum (XPS). It counts from the Fermi level. For a shift from a gas, the clean face's work function is added. A shift is this line less the other, so that a positive one is a higher binding energy. Its initial-state part is the change in the depth of the shell's Kohn–Sham level without a hole, and its final-state part is the rest, which is negative where the hole is better screened. Satellites, multiplets and vibrations are left out.", "method": "Plane-wave PAW DFT in VASP 6.6.1, in r²SCAN, RPBE and PBEsol, all on that one structure, with a cutoff of 450 eV, real-space projectors, Gaussian smearing of 0.15 eV, a Γ-centred 3×3 mesh, and the Coulomb kernel cut off across the vacuum. The PAW files are Pt, Hf_sv_GW and Cl_GW. Each energy is the difference of two self-consistent total energies, with and without the hole (ΔSCF). The hole is spherical and has no spin, and the rest of the core is frozen. The runs have no spin. The electron goes to the Fermi level. Our own classical correction, for a charge and its mirror image with the calculated dipole, takes out the repulsion of the hole's periodic images. Charges are Bader's, from critic2, and count the hole's own. They're only a rough guide to a shift, since a hole makes its atom's basin swell, and the border between two atoms of one element moves easily. So a species' gain of Bader electrons overstates what the hole draws from the slab, most of all where its atom is bonded to the surface. A bond here is a distance within about 0.4 Å of the sum of two covalent radii.", "scale": "The calculation gives only differences, so each functional is made to match one measured line of each element, which no shift depends on: Hf 4f7/2 at 14.2 eV from the Fermi level in hafnium (as given by the X-Ray Data Booklet); Cl 2p3/2 at 207.39 eV in HCl gas (as given by Beach, 1985); Pt 4f7/2 at 71.07 eV from the Fermi level in platinum (as given by NIST Technical Note 1289).", "known_errors": "Our lab check was on faces of metals, clean and with atoms or small molecules. r²SCAN missed 19 measured shifts of the substrate's own top atoms by 0.07 eV on average, or 20% of their mean size (RPBE by 0.06 eV and PBEsol by 0.06 eV), and by 0.1 at most, and had the right sign in 15 of the 15 of 0.2 eV or more. It missed 34 binding energies by 0.20 eV on average, or 0.05% (RPBE by 0.26 eV and PBEsol by 0.27 eV), and by 0.7 at most. In a change of those from one species or surface to another it missed by 0.29 eV, or 23% of the changes' mean size. That met our own marks. It had no case like this one, with such a species on this sort of substrate, so these values' errors may be larger. A transition metal's own line in a compound is less sure: r²SCAN missed 6 measured shifts of Ti, Cr, Fe and Co between gases by 0.45 eV on average, or 18% (HSE06 by 0.30 eV). The scale of Hf is set in a metallic crystal, and carries over to other materials less well. On such scales r²SCAN's binding energies of gases were off from measurements by -0.1 to +0.1 eV for Sn, -1.2 to -0.3 eV for Ti, -1.1 to -0.3 eV for Cr, +0.3 to +0.4 eV for Fe and +0.2 to +0.9 eV for Co (at most 0.3%), and no other element was tested. A distance between such a line and another element's has that error too, and shifts between like compounds should be surer. On the molecules by which we chose the PAW files, r²SCAN's shifts differed on average from those of all-electron PySCF, whose whole core relaxes, by 0.04 eV for Hf (2%; 3 molecules; 0.25 eV in the final-state part alone), 0.09 eV for Cl (3%; 7 molecules; 0.03 eV in the final-state part alone) and 0.03 eV for Pt (2%; 3 molecules; 0.05 eV in the final-state part alone). In tests on Al, Cu or Ru, a line moved by 0.02 eV on average and 0.07 at most with the holes twice as far apart, at the same coverage (6 holes, in PBEsol); by 0.01 eV on average and 0.02 at most with a finer k-mesh (6 holes, in PBEsol); by 0.04 eV on average and 0.14 at most with a cutoff of 600 eV and exact projectors (6 holes, in r²SCAN). At the top of a tall species the holes' distance moved one by 0.11 eV. No thicker slab of a metal was tested. No shift of a surface species from a free molecule was checked against measurements, and such a one also has the error of the face's vacuum level. The lines are for this coverage, and include the field of the species in the other cells. In three PBEsol tests outside metals, a quarter of the coverage moved a line by 0.14 to 0.37 eV, or 14 to 27% of the species' change to the vacuum level. A line also depends on its structure: bonds 0.02 Å shorter moved one molecule's Hf 4f by 0.22 eV.", "doubts_on_the_structure": ["The program warned of the electronic state or energy of the path's end (unconfirmed nonmagnetic state)."], "substrate": {"about": "Its own lines are of a hole in a supercell of 64 atoms of the bulk crystal, at the slab's calculated lattice. The scales' crystals have lattices of their own, so even a pure metal's line can differ a little from the one that sets its scale.", "binding_energy_eV": {"Pt 4f7/2": {"r²SCAN": 71.06, "RPBE": 71.06, "PBEsol": 71.06}}, "clean_face's_work_function_eV": {"r²SCAN": 5.79, "RPBE": 5.53, "PBEsol": 5.84}, "work_function_with_the_species_in_r²SCAN_eV": 5.97}, "lines": [{"line": "Hf 4f7/2", "atom": "Hf1", "which_is": "Hf in Cl3Hf, bonded to 3 Cl, and to 3 Pt of the surface", "atoms_like_it_with_itself": 1, "bond_lengths_ang": {"Cl": [2.33, 2.34, 2.44], "surface Pt": [2.74, 2.76, 2.77]}, "height_over_the_clean_face's_outermost_heavy_atom_ang": 2.3, "binding_energy_eV": {"r²SCAN": 15.62, "RPBE": 15.49, "PBEsol": 15.38}, "shifts": [{"from": "free HfCl4's Hf bonded to 4 Cl", "eV": {"r²SCAN": -2.86, "RPBE": -2.89, "PBEsol": -2.67}, "initial-state_part_in_r²SCAN_eV": -0.28, "final-state_part_in_r²SCAN_eV": -2.58}], "in_r²SCAN": {"bader_charge_without_and_with_the_hole_e": [2.2, 2.04], "species'_gain_of_bader_electrons_with_the_hole": 0.92, "correction_for_the_hole's_images_already_included_eV": -0.01}}, {"line": "Cl 2p3/2", "atom": "Cl2", "which_is": "Cl, bonded to 3 Pt of the surface", "atoms_like_it_with_itself": 1, "bond_lengths_ang": {"surface Pt": [2.45, 2.45, 2.48]}, "height_over_the_clean_face's_outermost_heavy_atom_ang": 1.8, "binding_energy_eV": {"r²SCAN": 198.45, "RPBE": 198.55, "PBEsol": 198.61}, "shifts": [{"from": "free HfCl4's Cl bonded to Hf", "eV": {"r²SCAN": -1.89, "RPBE": -1.94, "PBEsol": -1.69}, "initial-state_part_in_r²SCAN_eV": 1.58, "final-state_part_in_r²SCAN_eV": -3.47}], "in_r²SCAN": {"bader_charge_without_and_with_the_hole_e": [-0.29, 0.04], "species'_gain_of_bader_electrons_with_the_hole": 0.7, "correction_for_the_hole's_images_already_included_eV": 0.0}}, {"line": "Cl 2p3/2", "atom": "Cl3", "which_is": "Cl in Cl3Hf, bonded to Hf, and to Pt of the surface", "atoms_like_it_with_itself": 1, "bond_lengths_ang": {"Hf": [2.44], "surface Pt": [2.64]}, "height_over_the_clean_face's_outermost_heavy_atom_ang": 2.6, "binding_energy_eV": {"r²SCAN": 197.97, "RPBE": 198.05, "PBEsol": 198.07}, "shifts": [{"from": "free HfCl4's Cl bonded to Hf", "eV": {"r²SCAN": -2.37, "RPBE": -2.44, "PBEsol": -2.24}, "initial-state_part_in_r²SCAN_eV": 0.33, "final-state_part_in_r²SCAN_eV": -2.7}], "in_r²SCAN": {"bader_charge_without_and_with_the_hole_e": [-0.54, 0.01], "species'_gain_of_bader_electrons_with_the_hole": 0.55, "correction_for_the_hole's_images_already_included_eV": -0.03}}, {"line": "Cl 2p3/2", "atom": "Cl4", "which_is": "Cl in Cl3Hf, bonded to Hf", "atoms_like_it_with_itself": 2, "bond_lengths_ang": {"Hf": [2.33]}, "height_over_the_clean_face's_outermost_heavy_atom_ang": 3.5, "binding_energy_eV": {"r²SCAN": 197.93, "RPBE": 198.02, "PBEsol": 197.99}, "shifts": [{"from": "free HfCl4's Cl bonded to Hf", "eV": {"r²SCAN": -2.42, "RPBE": -2.48, "PBEsol": -2.31}, "initial-state_part_in_r²SCAN_eV": -0.36, "final-state_part_in_r²SCAN_eV": -2.06}], "in_r²SCAN": {"bader_charge_without_and_with_the_hole_e": [-0.59, 0.06], "species'_gain_of_bader_electrons_with_the_hole": 0.52, "correction_for_the_hole's_images_already_included_eV": -0.09}}, {"line": "Pt 4f7/2", "atom": "Pt5", "which_is": "surface Pt bonded to 9 Pt, and to Hf of the species", "atoms_like_it_with_itself": 3, "bond_lengths_ang": {"Pt": "2.72 to 2.84", "species Hf": [2.76]}, "height_over_the_clean_face's_outermost_heavy_atom_ang": 0.0, "binding_energy_eV": {"r²SCAN": 71.06, "RPBE": 71.02, "PBEsol": 71.0}, "shifts": [{"from": "the substrate's own line", "eV": {"r²SCAN": -0.01, "RPBE": -0.04, "PBEsol": -0.06}, "initial-state_part_in_r²SCAN_eV": -0.31, "final-state_part_in_r²SCAN_eV": 0.3}], "in_r²SCAN": {"bader_charge_without_and_with_the_hole_e": [-0.23, -0.14], "range_of_the_like_atoms'_initial-state_shifts_from_this_one_eV": [-0.05, 0.02], "correction_for_the_hole's_images_already_included_eV": 0.0}}, {"line": "Pt 4f7/2", "atom": "Pt6", "which_is": "surface Pt bonded to 9 Pt, and to Cl of the species", "atoms_like_it_with_itself": 4, "bond_lengths_ang": {"Pt": "2.68 to 3.00", "species Cl": [2.48]}, "height_over_the_clean_face's_outermost_heavy_atom_ang": 0.0, "binding_energy_eV": {"r²SCAN": 70.95, "RPBE": 70.92, "PBEsol": 70.92}, "shifts": [{"from": "the substrate's own line", "eV": {"r²SCAN": -0.11, "RPBE": -0.14, "PBEsol": -0.14}, "initial-state_part_in_r²SCAN_eV": -0.24, "final-state_part_in_r²SCAN_eV": 0.13}], "in_r²SCAN": {"bader_charge_without_and_with_the_hole_e": [0.05, 0.09], "range_of_the_like_atoms'_initial-state_shifts_from_this_one_eV": [-0.05, 0.06], "correction_for_the_hole's_images_already_included_eV": 0.0}}], "agreement_of_the_functionals": {"shifts_whose_sign_they_agree_on": 5, "shifts_whose_sign_they_disagree_on": 0, "other_shifts_within_0.1_eV_of_zero_in_one_or_more": 1, "their_mean_span": "0.16 eV, or 10% of the shifts' mean size"}, "clean_face's_top_atoms'_binding_energies_in_r²SCAN_eV": ["Pt bonded to 9 Pt, 0.0 Å deep: 70.72", "Pt bonded to 12 Pt, 2.3 Å deep: 71.01"], "structure": {"about": "In Å, with z along the outward normal. The atoms with lines are numbered, and the rest of the species and the slab's nearest atoms follow.", "cell_ang": [[11.102, 0.0, 0.0], [-5.551, 9.615, 0.0], [0.0, 0.0, 21.0]], "atoms": ["Hf1 0.00 0.00 0.00", "Cl2 -5.40 0.09 -0.54", "Cl3 -2.04 -1.29 0.34", "Cl4 -0.36 1.98 1.17", "Pt5 0.21 -1.53 -2.28", "Pt6 -3.89 0.97 -2.30", "Cl 1.71 -1.13 1.12", "Pt -5.38 -1.63 -2.28", "Pt -6.89 0.96 -2.28", "Pt -2.55 -1.53 -2.24", "Pt -2.63 1.69 -4.56", "Pt -2.58 3.34 -2.29", "Pt -1.19 0.94 -2.28", "Pt 2.93 -1.54 -2.31", "Pt 1.56 -3.91 -2.29", "Pt 1.51 0.90 -2.14", "Pt -1.19 -3.92 -2.30", "Pt 1.56 -0.68 -4.57", "Pt -5.38 3.34 -2.33", "Pt -3.98 -0.71 -4.54", "Pt 0.18 -3.11 -4.59", "Pt -5.39 1.69 -4.58", "Pt -1.21 -0.70 -4.57"]}, "run_times": ["the ground state of a slab in VASP, in PBEsol and then RPBE and then r²SCAN (69 atoms): 2,925 s on 16 vCPUs (AMD EPYC).", "a core hole of a slab in VASP, in PBEsol and then RPBE and then r²SCAN, 6 runs (69 atoms): 1,900 to 3,569 s each on 16 vCPUs (AMD EPYC, Intel Xeon)."]}